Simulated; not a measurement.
{"formula": "NaInGeS3", "space_group": "P2_1/m", "property": "band gap", "method": {"name": "HSE06, without phonons or spin–orbit coupling, but for the values that name the coupling", "program": "dft", "known_error": "In our tests on 150 semiconductors to which it gave 1 to 4 eV, HSE06 missed the measured gap by 0.3 eV on average, and was up to about 1 eV too narrow in ionic ones."}, "notes": ["HSE06's band edges were sought on its k-mesh, at points where the ground state's bands lie at or near their edges, and where its own levels pointed to a narrower gap. So a place that symmetry doesn't fix is usually taken from those bands, and is only rough.", "Coordinates of k are in the reciprocal axes of the conventional cell."], "values": {"band_gap_eV": 1.7, "gap_type": "indirect", "valence_top_at": "near k = (0, 0.12, 0)", "conduction_bottom_at": "near k = (0.34, 0, −0.56)", "least_direct_gap_eV": 1.87, "least_direct_gap_at": "near k = (0.36, 0, −0.61)", "band_gap_with_spin_orbit_eV": 1.69}, "structure": {"cell": {"a": 6.713, "b": 3.725, "c": 10.832, "beta": 101.22}, "sites": [["Na", "2e", 0.0493, 0.25, 0.1733], ["In", "2e", 0.5474, 0.25, 0.1494], ["Ge", "2e", 0.3769, 0.25, 0.5606], ["S", "2e", 0.2566, 0.25, 0.9484], ["S", "2e", 0.6384, 0.25, 0.7449], ["S", "2e", 0.8067, 0.25, 0.366]], "relaxed_in": "r²SCAN+rVV10", "starting_structure": "a calculated one from the Open Quantum Materials Database"}, "ground_state": {"method": "r²SCAN+rVV10", "program": "dft", "energy_above_hull_meV_per_atom": 36, "band_gap_eV": 1.31, "magnetic_order": "none"}, "notes_on_the_results": {"notes": ["The gap with spin–orbit coupling is HSE06's, less the 0.01 eV that the coupling takes from the gap in r²SCAN on this structure."]}, "run_times": {"this_property": ["HSE06 single point with band energies (12 atoms, 70 k-points, bands at 6 k-points): 36 s on 16 vCPUs (Intel Xeon).", "r²SCAN single point, 2 runs (12 atoms): 9 s (36 k-points) and 17 s (150 k-points) on 4 vCPUs (Intel Xeon).", "r²SCAN single point with band energies (12 atoms, 36 k-points, bands at 85 k-points): 9 s on 16 vCPUs (Intel Xeon).", "r²SCAN single point with band energies, 3 runs (12 atoms, 36 k-points): from 11 s (bands at 10 k-points) to 17 s (bands at 20 k-points) on 4 vCPUs (Intel Xeon), summing to 42 s.", "r²SCAN+SOC single point with band energies (12 atoms, 36 k-points, with a search for the band edges over many further k-points): 18 s on 16 vCPUs (Intel Xeon).", "Together these used 21 vCPU-minutes.", "Of these, the runs added for a study of the band edges with spin–orbit coupling (methods run: r²SCAN, r²SCAN+SOC) used 12 vCPU-minutes.", "A calculation may also rest on runs that weren't added for it."]}}